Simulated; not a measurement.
{"material": "amorphous Al₆₃Si₂₇B₁₀ oxide", "family": "silicate glasses and oxynitrides", "design": {"base": "Al", "second": "Si", "second_percent": 27, "third": "B", "third_percent": 10, "fourth": null, "fourth_percent": 0, "nitrogen": 0}, "nominal_atomic_percent": {"Al": 23.91, "B": 3.8, "O": 62.05, "Si": 10.25}, "method": "One cell of this glass, which learned potentials quenched from the melt and DFT then relaxed. One cell's values scatter about the glass's. Springs kept the hot anions from pairing. So fast a quench leaves more disorder than a real glass has, and the composition may really crystallise or unmix. VASP then calculated the cells in r²SCAN+rVV10 at one k-point, without spin. A cell counts as relaxed if no force is over 0.15 eV/Å. A learned potential proposes how the ions follow a strain or a field, and directions in which it slides are pinned. That can leave one cell's modulus a fifth too high. The moduli are Voigt's averages, an upper bound. Neighbours are counted within 1.32 times the cation's usual distance to its three nearest anions, and their means are over the cations. The mean bond length averages each kind of bond's median. The formation energy is from the elements' crystals and molecules, whose runs had their own cutoff and k-meshes, with no correction. The electrons' responses are plain r²SCAN's. The spectrum is of independent electrons on a finer mesh, with the empty bands raised by HSE06's shift. Tauc's line is fitted where α is 30,000 to 200,000 per cm, and no gap is given where it ends well below the cells' lowest transitions. The index is at 633 nm, from ε∞ in a finite field, with that spectrum's dispersion.", "check_against_measurements": {"summary": "Against measurements on dense films and bulk glasses of oxides and oxynitrides, this method's mean error, and its root-mean-square error in a change, were: density 1% low and 5% (45 cases); Young's modulus 18% low and 21% (29 cases); index 1% high and 3% (34 cases); dielectric constant κ 3% low and 37% (76 cases); Tauc gap 13% low and 23% (31 cases, and 1 with no value). Over amorphous materials of all sorts, they were 1% high and 2% for 50 bond lengths, and 1% high and 13% for 53 coordination numbers. No formation energy or thermal conductivity was compared.", "properties": {"density": {"bar": "met", "least_change_taken_as_resolved": "12%"}, "Young's modulus": {"bar": "missed, with an error in a change of 21% (23% among films), against a bar of 11% and 64% for predicting no change", "least_change_taken_as_resolved": "26%"}, "refractive index": {"bar": "missed, with an error in a change of 4.1% among films, against a bar of 3.5% and 19% for predicting no change", "least_change_taken_as_resolved": "7%"}, "dielectric constant κ": {"bar": "missed, with an error in a change of 37% (45% among films), against a bar of 15% and 90% for predicting no change", "least_change_taken_as_resolved": "45%"}, "Tauc gap": {"bar": "missed, with an error in a change of 23%, against a bar of 9% and 39% for predicting no change", "least_change_taken_as_resolved": "26%"}, "mean bond length": {"bar": "missed, with an error in a change of 2.7% among films, against a bar of 2% and 22% for predicting no change", "least_change_taken_as_resolved": "4%"}, "mean coordination number": {"bar": "missed, with an error in a change of 13% (15% among films), against a bar of 10% and 69% for predicting no change", "least_change_taken_as_resolved": "17%"}}}, "atoms_in_the_cell": {"Al": 23, "B": 3, "O": 61, "Si": 11}, "density_g_per_cm3": 2.762, "youngs_modulus_gpa": 105.99, "mean_coordination": 4.297, "mean_bond_length_angstrom": 1.74, "formation_energy_ev_per_atom": -3.038, "static_dielectric_constant": 6.835, "refractive_index": 1.595, "tauc_gap_ev": 6.25, "bulk_modulus_gpa": 83.415, "shear_modulus_gpa": 41.138, "electronic_dielectric_constant": 2.51, "hse06_gap_between_levels_at_gamma_ev": 5.51, "failures": [], "structure_from_the_learned_potential": {"cubic_cell_side_angstrom": 10.522, "positions_angstrom": {"Al": [[9.874, 9.434, 10.327], [8.306, 8.007, 2.013], [6.051, 3.588, 5.796], [6.628, 9.593, 4.933], [1.444, 10.328, 5.275], [6.633, 8.997, 0.004], [6.822, 5.625, 7.102], [5.71, 3.843, 9.698], [5.12, 6.362, 9.51], [3.629, 5.61, 6.801], [0.587, 4.692, 7.653], [10.057, 9.079, 4.38], [9.904, 6.434, 3.677], [9.337, 3.882, 5.647], [9.682, 3.946, 2.253], [3.239, 5.202, 0.843], [0.079, 1.694, 8.699], [7.47, 2.45, 1.649], [7.881, 1.374, 6.977], [2.096, 2.815, 6.604], [3.329, 8.186, 7.324], [2.546, 7.427, 4.214], [2.429, 2.342, 9.935]], "B": [[10.082, 1.539, 0.688], [7.3, 5.408, 2.572], [2.686, 2.244, 4.377]], "O": [[3.923, 2.462, 6.426], [2.979, 7.02, 5.917], [5.248, 5.078, 6.314], [1.988, 8.234, 8.595], [8.309, 9.928, 4.411], [9.831, 8.135, 2.88], [6.431, 2.461, 0.02], [6.589, 8.334, 2.277], [5.717, 1.85, 2.117], [0.169, 10.22, 8.823], [9.265, 2.613, 1.034], [3.997, 6.599, 8.196], [10.226, 7.923, 7.703], [0.811, 3.462, 2.719], [4.798, 4.988, 0.129], [1.987, 1.468, 5.267], [4.91, 0.548, 8.254], [5.761, 10.399, 0.529], [9.603, 7.441, 5.168], [6.348, 2.411, 7.163], [8.366, 8.626, 0.382], [8.362, 6.306, 2.565], [2.312, 4.545, 7.222], [8.949, 1.629, 8.244], [3.524, 1.742, 3.464], [3.141, 4.8, 2.479], [5.624, 7.664, 10.362], [10.481, 0.366, 3.949], [4.395, 3.054, 8.852], [9.627, 0.304, 0.82], [7.68, 4.163, 2.114], [9.531, 4.651, 4.024], [1.285, 6.036, 3.779], [10.47, 9.879, 6.194], [4.945, 8.789, 7.135], [2.475, 3.613, 4.65], [1.839, 1.984, 8.246], [2.698, 6.74, 0.272], [0.298, 3.28, 6.481], [6.244, 7.918, 4.747], [0.728, 1.766, 10.472], [7.642, 4.362, 6.11], [0.475, 8.179, 0.166], [7.001, 9.527, 8.887], [3.698, 1.64, 0.361], [7.766, 7.049, 7.103], [1.488, 8.843, 4.296], [8.705, 1.948, 5.465], [9.867, 5.505, 6.744], [10.269, 5.101, 1.003], [6.084, 5.825, 2.979], [8.195, 1.651, 3.009], [6.9, 10.417, 6.549], [0.819, 5.937, 9.216], [4.043, 7.512, 3.306], [2.095, 4.046, 10.508], [2.208, 9.607, 6.796], [5.809, 2.844, 4.335], [5.5, 0.157, 4.206], [6.403, 5.189, 8.771], [10.47, 3.718, 9.045]], "Si": [[5.657, 7.43, 3.312], [5.233, 1.329, 0.611], [4.802, 2.028, 7.673], [0.545, 4.64, 10.242], [0.712, 9.247, 7.592], [5.923, 9.841, 7.793], [1.532, 7.333, 9.884], [9.313, 7.042, 6.728], [1.859, 4.487, 3.355], [8.966, 0.92, 4.166], [5.146, 1.585, 3.64]]}}, "structure_relaxed_by_dft": {"cubic_cell_side_angstrom": 10.522, "positions_angstrom": {"Al": [[9.895, 9.435, 10.352], [8.298, 8.014, 2.016], [6.051, 3.59, 5.789], [6.627, 9.582, 4.937], [1.416, 10.339, 5.274], [6.648, 8.991, 10.506], [6.815, 5.632, 7.091], [5.711, 3.839, 9.694], [5.122, 6.357, 9.51], [3.63, 5.618, 6.797], [0.589, 4.692, 7.648], [10.048, 9.078, 4.388], [9.899, 6.441, 3.673], [9.335, 3.896, 5.645], [9.68, 3.953, 2.252], [3.244, 5.197, 0.842], [0.078, 1.699, 8.708], [7.469, 2.448, 1.65], [7.879, 1.384, 6.975], [2.093, 2.821, 6.599], [3.32, 8.195, 7.313], [2.533, 7.434, 4.214], [2.443, 2.342, 9.924]], "B": [[10.102, 1.54, 0.708], [7.294, 5.404, 2.575], [2.682, 2.243, 4.374]], "O": [[3.921, 2.471, 6.424], [2.972, 7.022, 5.911], [5.245, 5.082, 6.299], [1.995, 8.237, 8.59], [8.309, 9.922, 4.422], [9.822, 8.143, 2.882], [6.429, 2.459, 0.022], [6.589, 8.338, 2.303], [5.721, 1.826, 2.115], [0.169, 10.228, 8.843], [9.267, 2.611, 1.044], [4.01, 6.613, 8.186], [10.233, 7.922, 7.707], [0.805, 3.458, 2.726], [4.802, 4.982, 0.128], [1.991, 1.467, 5.272], [4.92, 0.558, 8.258], [5.781, 10.389, 0.516], [9.602, 7.442, 5.17], [6.349, 2.425, 7.168], [8.372, 8.645, 0.39], [8.357, 6.307, 2.556], [2.312, 4.554, 7.215], [8.949, 1.627, 8.245], [3.527, 1.75, 3.462], [3.141, 4.797, 2.48], [5.674, 7.629, 10.379], [10.482, 0.371, 3.971], [4.381, 3.053, 8.862], [9.67, 0.296, 0.858], [7.679, 4.156, 2.128], [9.529, 4.662, 4.022], [1.28, 6.042, 3.775], [10.45, 9.886, 6.209], [4.93, 8.813, 7.111], [2.468, 3.616, 4.653], [1.834, 1.992, 8.241], [2.718, 6.735, 0.261], [0.296, 3.285, 6.47], [6.237, 7.902, 4.767], [0.74, 1.781, 10.479], [7.639, 4.369, 6.101], [0.481, 8.165, 0.163], [7.001, 9.515, 8.866], [3.698, 1.621, 0.358], [7.761, 7.057, 7.104], [1.473, 8.843, 4.307], [8.698, 1.954, 5.465], [9.864, 5.507, 6.747], [10.274, 5.099, 1.0], [6.077, 5.821, 2.989], [8.182, 1.626, 3.003], [6.897, 10.434, 6.538], [0.831, 5.931, 9.206], [4.032, 7.512, 3.311], [2.103, 4.046, 10.503], [2.198, 9.611, 6.789], [5.822, 2.821, 4.338], [5.487, 0.135, 4.204], [6.391, 5.18, 8.755], [10.468, 3.716, 9.037]], "Si": [[5.649, 7.428, 3.323], [5.236, 1.314, 0.606], [4.8, 2.038, 7.673], [0.55, 4.636, 10.237], [0.71, 9.254, 7.601], [5.921, 9.85, 7.778], [1.543, 7.326, 9.876], [9.311, 7.047, 6.732], [1.856, 4.488, 3.358], [8.96, 0.921, 4.171], [5.145, 1.571, 3.637]]}}, "run_times": ["melt and quench on the learned potential PET-MAD-S 1.6 (with VASP's single points, to correct its pressure), 6 runs (98 to 100 atoms): 4,130 to 4,429 s each on 4 vCPUs (AMD EPYC).", "r²SCAN+rVV10 relaxation in VASP, 6 runs (98 to 100 atoms): 281 to 1,185 s each on 16 vCPUs (AMD EPYC, Intel Xeon).", "r²SCAN response to a field in VASP, 4 runs (98 to 100 atoms): 886 to 1,063 s each on 16 vCPUs (AMD EPYC).", "r²SCAN+rVV10 force constants in VASP, 4 runs (98 to 100 atoms): 498 to 655 s each on 16 vCPUs (AMD EPYC, Intel Xeon).", "r²SCAN+rVV10 elastic constants in VASP, 6 runs (98 to 100 atoms): 412 to 869 s each on 16 vCPUs (AMD EPYC, Intel Xeon).", "HSE06 levels in VASP, 4 runs (98 to 100 atoms): 75 to 205 s each on 16 vCPUs (AMD EPYC, Intel Xeon).", "r²SCAN optical spectrum in VASP, 4 runs (98 to 100 atoms): 246 to 509 s each on 16 vCPUs (AMD EPYC, Intel Xeon)."]}